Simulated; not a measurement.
{"formula": "Cs2Ba3(P2O7)2", "space_group": "P2_12_12_1", "property": "relaxed structure and ground state", "method": {"name": "rev-vdW-DF2", "program": "VASP 6.6.1", "in_general": "The crystal is relaxed with density functional theory in VASP, a plane-wave PAW code, using rev-vdW-DF2, a nonlocal van der Waals functional, with spin. DFT starts from a learned potential's guess (PET-MAD or PET-OMat) where that lies near the starting structure, and from the starting structure too where the guess goes far. A few collinear magnetic orders are tried wherever a moment survives, and the relaxation keeps the starting symmetry unless such an order lowers it. All this is at 0 K, for perfectly ordered crystals, without zero-point energy, spin–orbit coupling or a Hubbard U. VASP gives the energies, forces and stresses, and our own optimiser moves the atoms and the cell, with the stress corrected for the finite cutoff."}, "values": {"volume_Å3_per_atom": 17.63, "density_g_per_cm3": 4.2, "formation_energy_eV_per_atom": -2.744, "band_gap_eV": 4.81, "least_direct_gap_eV": 4.81, "magnetic_order": "none"}, "structure": {"cell": {"a": 9.011, "b": 9.589, "c": 18.771}, "sites": [["Cs", "4a", 0.0827, 0.193, 0.1272], ["Cs", "4a", 0.2296, 0.6662, 0.829], ["Ba", "4a", 0.062, 0.0292, 0.5085], ["Ba", "4a", 0.085, 0.1437, 0.8854], ["Ba", "4a", 0.2514, 0.6661, 0.1634], ["P", "4a", 0.023, 0.8728, 0.0112], ["P", "4a", 0.1049, 0.9552, 0.7137], ["P", "4a", 0.1181, 0.9552, 0.2952], ["P", "4a", 0.2137, 0.5922, 0.4933], ["O", "4a", 0.0057, 0.4816, 0.7253], ["O", "4a", 0.0273, 0.3083, 0.5596], ["O", "4a", 0.0386, 0.4863, 0.2307], ["O", "4a", 0.049, 0.7622, 0.0684], ["O", "4a", 0.0889, 0.8115, 0.6802], ["O", "4a", 0.1131, 0.0742, 0.6592], ["O", "4a", 0.1129, 0.7186, 0.5042], ["O", "4a", 0.1164, 0.4648, 0.457], ["O", "4a", 0.1453, 0.9939, 0.3736], ["O", "4a", 0.1486, 0.979, 0.0026], ["O", "4a", 0.1673, 0.3878, 0.9358], ["O", "4a", 0.177, 0.8074, 0.2806], ["O", "4a", 0.221, 0.4638, 0.0629], ["O", "4a", 0.2278, 0.0604, 0.25]], "relaxed_in": "rev-vdW-DF2", "starting_structure": "a measured one from the Crystallography Open Database", "before_relaxation": {"space_group": "P2_12_12_1", "cell": {"a": 9.017, "b": 9.606, "c": 18.689}, "sites": [["Cs", "4a", 0.0827, 0.1917, 0.1283], ["Cs", "4a", 0.2325, 0.6683, 0.8304], ["Ba", "4a", 0.0671, 0.0263, 0.5092], ["Ba", "4a", 0.0837, 0.147, 0.8845], ["Ba", "4a", 0.2485, 0.6662, 0.163], ["P", "4a", 0.0193, 0.8733, 0.0101], ["P", "4a", 0.1033, 0.9589, 0.7141], ["P", "4a", 0.1192, 0.9559, 0.2944], ["P", "4a", 0.2122, 0.5924, 0.4945], ["O", "4a", 0.0076, 0.4829, 0.7265], ["O", "4a", 0.0327, 0.3072, 0.5587], ["O", "4a", 0.0329, 0.4915, 0.2318], ["O", "4a", 0.0467, 0.7639, 0.0676], ["O", "4a", 0.0872, 0.817, 0.68], ["O", "4a", 0.1141, 0.0754, 0.6603], ["O", "4a", 0.1149, 0.7193, 0.5041], ["O", "4a", 0.1158, 0.4661, 0.4591], ["O", "4a", 0.1437, 0.9924, 0.3729], ["O", "4a", 0.1456, 0.9754, 0.0007], ["O", "4a", 0.1679, 0.3882, 0.9384], ["O", "4a", 0.1747, 0.8087, 0.2803], ["O", "4a", 0.225, 0.4612, 0.0643], ["O", "4a", 0.2344, 0.0559, 0.2519]]}}, "measured": ["The calculation began from the structure of COD 7037898 (Li et al., Dalton Transactions, 2016, doi:10.1039/c5dt05026j)."], "notes_on_the_results": {"notes": ["Relaxed Cs₂Ba₃(P₂O₇)₂: space group P2_12_12_1, 92 atoms in the primitive cell, 17.63 Å³ per atom, 4.20 g/cm³", "Neighbours: Cs1 has 11 O at 2.94 to 3.68 Å and 6 P at 3.42 to 3.91 Å [2 more O at 3.80 to 4.00 Å]. Cs2 has 10 O at 3.04 to 3.55 Å [1 more O at 3.83 Å]. Ba1 has 8 O at 2.61 to 3.01 Å. Ba2 and Ba3 have 7 O at 2.56 to 2.95 Å [more O from 3.53 Å]. P1, P2 and P4 have 4 O at 1.52 to 1.66 Å. P3 has 4 O (1 at 1.52, 2 at 1.54 and 1 at 1.65 Å) and 1 Cs at 3.42 Å. O1, O2, O4, O6, O10 and O11 have 1 P at 1.53 to 1.54 Å, 2 Ba at 2.61 to 2.90 Å and 1 Cs at 3.17 to 3.53 Å. O3 has 1 P at 1.52 Å, 1 Ba at 2.87 Å and 3 Cs (1 at 3.15, 1 at 3.44 and 1 at 3.50 Å). O5 has 1 P at 1.52 Å, 1 Ba at 2.56 Å and 2 Cs at 3.12 and 3.37 Å. O7 has 1 P at 1.53 Å, 2 Ba at 2.83 and 3.01 Å and 2 Cs at 3.04 and 3.68 Å. O8 and O14 have 2 P at 1.65 to 1.66 Å (131 to 134° apart) and 2 Cs at 2.94 to 3.24 Å. O9 has 1 P at 1.54 Å, 2 Ba at 2.66 and 2.77 Å and 2 Cs at 3.54 and 3.55 Å. O12 and O13 have 1 P at 1.53 to 1.54 Å, 2 Ba at 2.67 to 2.95 Å and 1 Cs at 3.11 to 3.12 Å. The shortest Ba–P distance is 3.31 Å.", "Formation energy: −2.744 eV per atom, from bcc Cs (space group Im-3m), bcc Ba (space group Im-3m), black P (space group Cmce; measured enthalpies usually start from red P or else from white P, which lies higher) and O₂ molecules.", "Magnetism: no moments survive from a start with parallel spins.", "Band gap (rev-vdW-DF2): 4.81 eV, direct, at Γ."]}, "run_times": {"this_calculation": ["The learned potential PET-MAD, first guess at the structure, which DFT may not use (92 atoms): 31 s on 4 vCPUs (AMD EPYC).", "VASP, rev-vdW-DF2 single point, 2 runs (92 atoms): 20 min (4 k-points, spin-polarised, light settings) and 44 min (18 k-points) on 32 vCPUs (AMD EPYC).", "The learned potential PET-OMat, finite-difference Hessian to precondition DFT's relaxation (92 atoms): 37 s on 4 vCPUs (AMD EPYC).", "VASP, rev-vdW-DF2 relaxation (92 atoms, 4 k-points, 4 steps): 71 min on 32 vCPUs (AMD EPYC).", "VASP, rev-vdW-DF2 single point with band energies (92 atoms, 8 k-points, bands at 37 k-points): 2.1 h on 32 vCPUs (AMD EPYC).", "Together these used 141 vCPU-hours."]}}